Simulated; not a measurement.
{"series": "Crystals in P6_3/mmc with 2 Ca, 2 Zn and 2 X in the primitive cell: Hall coefficients", "what_changes": "the element X, and at times its site or the structure's type", "about": "These values are gathered from the members' own records, and the series may have further members that aren't given here. A pair of members is compared in the methods that have both. The methods disagree on it if two put it in opposite orders, each by more than any stated margin, and it's otherwise too close to tell if one is within that margin. Signs are counted likewise. A percentage is null where the mean size is within the margin. Agreement between methods doesn't show that they're right.", "quantities": [{"quantity": "the mean weak-field Hall coefficient at 295 K, for equal mean free paths, in 1e-10 m³/C", "methods_and_checks": ["Plane-wave PAW DFT, on perfect crystals at zero pressure, some of which may really be disordered, or stable only at another pressure or temperature. The main method is r²SCAN. Every method takes the main one's 0 K lattice. The transport is semiclassical, and the scattering isn't calculated: all states are assumed to have equal paths. The mean is a third of the Hall tensor's trace, and is negative for electrons. Our Hall coefficients missed their lab check, which was fixed beforehand for equal paths. In 15 nonmagnetic compounds at room temperature, two of them silicides and none an aluminide, the main method's differed from the measured ones by a median 59%, with one sign wrong, and 5 of 14 elements' signs were wrong too. For equal times the compounds' differed by 57%, with no sign wrong. With the phonons' own scattering they differed by 39%, with no sign wrong, in the 14 that gave a value. Most of the measurements are of films or were read off figures, and three doubtful ones were left out. Other studies of three of our worst misses, which we looked for only afterwards, differ from those used by up to tenfold and lie nearer to ours, so these figures may overstate our errors up to twofold."], "members": [{"member": "CaZnSi (P6_3/mmc)", "note": "In HSE06 its Fermi surface is small, so a slight shift of its bands or slight doping could change these values greatly. The mean Hall coefficient's sign depends on the scattering: r²SCAN's for equal paths is the opposite of that for equal times, and so may be wrong.", "r²SCAN": -29.1, "PBEsol": -17.5, "LAK": -44.6, "HSE06": -52.4}, {"member": "CaZnGe (P6_3/mmc)", "note": "In LAK and HSE06 its Fermi surface is small, so a slight shift of its bands or slight doping could change these values greatly. The mean Hall coefficient's sign depends on the scattering: r²SCAN's for equal paths is the opposite of that for equal times, and so may be wrong. In r²SCAN its bands' parts of the mean Hall coefficient for equal paths nearly cancel, so unequal scattering could change even its sign.", "r²SCAN": -41.2, "PBEsol": -33.0, "LAK": -45.8, "HSE06": -39.2, "r²SCAN with spin–orbit coupling": -43.5}, {"member": "CaZnSn (P6_3/mmc)", "note": "In HSE06 its Fermi surface is small, so a slight shift of its bands or slight doping could change these values greatly. The mean Hall coefficient's sign depends on the scattering: r²SCAN's for equal paths is the opposite of that for equal times, and so may be wrong. In r²SCAN its ρλ differs 3.3-fold between directions, so a polycrystal's Hall coefficient can lie far from this mean.", "r²SCAN": -55.8, "PBEsol": -33.5, "LAK": -53.9, "HSE06": -73.7, "r²SCAN with spin–orbit coupling": -55.5}, {"member": "CaZnPb (P6_3/mmc)", "note": "The mean Hall coefficient's sign depends on the scattering: r²SCAN's for equal paths is the opposite of that for equal times, and so may be wrong. In r²SCAN its ρλ differs 4.2-fold between directions, so a polycrystal's Hall coefficient can lie far from this mean.", "r²SCAN": -55.2, "PBEsol": -11.4, "LAK": -50.9, "HSE06": -57.5, "r²SCAN with spin–orbit coupling": -32.6}], "agreement": {"margin": 0.05, "all methods": {"on_each_member's_sign": {"agree": 4, "disagree": 0}, "on_each_pair's_order": {"agree": 3, "disagree": 3}}, "PBEsol against r²SCAN": {"on_each_member's_sign": {"agree": 4, "disagree": 0}, "on_each_pair's_order": {"agree": 4, "disagree": 2}, "mean_difference": 21.5, "mean_absolute_difference_as_percent_of_the_mean_size": 47.4, "mean_absolute_difference_in_changes_between_members_as_percent_of_their_mean_size": 124.9}, "LAK against r²SCAN": {"on_each_member's_sign": {"agree": 4, "disagree": 0}, "on_each_pair's_order": {"agree": 6, "disagree": 0}, "mean_difference": -3.47, "mean_absolute_difference_as_percent_of_the_mean_size": 14.5, "mean_absolute_difference_in_changes_between_members_as_percent_of_their_mean_size": 70.0}, "HSE06 against r²SCAN": {"on_each_member's_sign": {"agree": 4, "disagree": 0}, "on_each_pair's_order": {"agree": 5, "disagree": 1}, "mean_difference": -10.4, "mean_absolute_difference_as_percent_of_the_mean_size": 25.1, "mean_absolute_difference_in_changes_between_members_as_percent_of_their_mean_size": 97.2}, "r²SCAN with spin–orbit coupling against r²SCAN": {"on_each_member's_sign": {"agree": 3, "disagree": 0}, "on_each_pair's_order": {"agree": 2, "disagree": 1}, "mean_difference": 6.87, "mean_absolute_difference_as_percent_of_the_mean_size": 16.6, "mean_absolute_difference_in_changes_between_members_as_percent_of_their_mean_size": 170.5}}}, {"quantity": "the mean weak-field Hall coefficient at 295 K, for equal relaxation times, in 1e-10 m³/C", "methods_and_checks": ["Plane-wave PAW DFT, on perfect crystals at zero pressure, some of which may really be disordered, or stable only at another pressure or temperature. The main method is r²SCAN. Every method takes the main one's 0 K lattice. The transport is semiclassical, and the scattering isn't calculated: all states are assumed to have equal times. The mean is a third of the Hall tensor's trace, and is negative for electrons. Our Hall coefficients missed their lab check, which was fixed beforehand for equal paths. In 15 nonmagnetic compounds at room temperature, two of them silicides and none an aluminide, the main method's differed from the measured ones by a median 59%, with one sign wrong, and 5 of 14 elements' signs were wrong too. For equal times the compounds' differed by 57%, with no sign wrong. With the phonons' own scattering they differed by 39%, with no sign wrong, in the 14 that gave a value. Most of the measurements are of films or were read off figures, and three doubtful ones were left out. Other studies of three of our worst misses, which we looked for only afterwards, differ from those used by up to tenfold and lie nearer to ours, so these figures may overstate our errors up to twofold."], "members": [{"member": "CaZnSi (P6_3/mmc)", "note": "In HSE06 its Fermi surface is small, so a slight shift of its bands or slight doping could change these values greatly. The mean Hall coefficient's sign depends on the scattering: r²SCAN's for equal paths is the opposite of that for equal times, and so may be wrong.", "r²SCAN": 76.0, "PBEsol": 36.8, "LAK": 160.0, "HSE06": 203.0}, {"member": "CaZnGe (P6_3/mmc)", "note": "In LAK and HSE06 its Fermi surface is small, so a slight shift of its bands or slight doping could change these values greatly. The mean Hall coefficient's sign depends on the scattering: r²SCAN's for equal paths is the opposite of that for equal times, and so may be wrong. In r²SCAN its bands' parts of the mean Hall coefficient for equal paths nearly cancel, so unequal scattering could change even its sign.", "r²SCAN": 179.0, "PBEsol": 60.8, "LAK": 228.0, "HSE06": 493.0, "r²SCAN with spin–orbit coupling": 164.0}, {"member": "CaZnSn (P6_3/mmc)", "note": "In HSE06 its Fermi surface is small, so a slight shift of its bands or slight doping could change these values greatly. The mean Hall coefficient's sign depends on the scattering: r²SCAN's for equal paths is the opposite of that for equal times, and so may be wrong. In r²SCAN its ρλ differs 3.3-fold between directions, so a polycrystal's Hall coefficient can lie far from this mean.", "r²SCAN": 97.3, "PBEsol": 31.5, "LAK": 93.1, "HSE06": 138.0, "r²SCAN with spin–orbit coupling": 77.0}, {"member": "CaZnPb (P6_3/mmc)", "note": "The mean Hall coefficient's sign depends on the scattering: r²SCAN's for equal paths is the opposite of that for equal times, and so may be wrong. In r²SCAN its ρλ differs 4.2-fold between directions, so a polycrystal's Hall coefficient can lie far from this mean.", "r²SCAN": 53.1, "PBEsol": 1.36, "LAK": 78.6, "HSE06": 76.9, "r²SCAN with spin–orbit coupling": 9.61}], "agreement": {"margin": 0.05, "all methods": {"on_each_member's_sign": {"agree": 4, "disagree": 0}, "on_each_pair's_order": {"agree": 5, "disagree": 1}}, "PBEsol against r²SCAN": {"on_each_member's_sign": {"agree": 4, "disagree": 0}, "on_each_pair's_order": {"agree": 5, "disagree": 1}, "mean_difference": -68.7, "mean_absolute_difference_as_percent_of_the_mean_size": 67.8, "mean_absolute_difference_in_changes_between_members_as_percent_of_their_mean_size": 62.9}, "LAK against r²SCAN": {"on_each_member's_sign": {"agree": 4, "disagree": 0}, "on_each_pair's_order": {"agree": 5, "disagree": 1}, "mean_difference": 38.6, "mean_absolute_difference_as_percent_of_the_mean_size": 40.1, "mean_absolute_difference_in_changes_between_members_as_percent_of_their_mean_size": 72.2}, "HSE06 against r²SCAN": {"on_each_member's_sign": {"agree": 4, "disagree": 0}, "on_each_pair's_order": {"agree": 5, "disagree": 1}, "mean_difference": 126.0, "mean_absolute_difference_as_percent_of_the_mean_size": 124.7, "mean_absolute_difference_in_changes_between_members_as_percent_of_their_mean_size": 239.8}, "r²SCAN with spin–orbit coupling against r²SCAN": {"on_each_member's_sign": {"agree": 3, "disagree": 0}, "on_each_pair's_order": {"agree": 3, "disagree": 0}, "mean_difference": -26.3, "mean_absolute_difference_as_percent_of_the_mean_size": 23.9, "mean_absolute_difference_in_changes_between_members_as_percent_of_their_mean_size": 22.6}}}, {"quantity": "the transverse magnetoresistance at 295 K, in 10 T and for a path of 10 nm, in %", "methods_and_checks": ["Plane-wave PAW DFT, on perfect crystals at zero pressure, some of which may really be disordered, or stable only at another pressure or temperature. The main method is r²SCAN. Every method takes the main one's 0 K lattice. The transport is semiclassical, and the scattering isn't calculated: all states are assumed to have equal paths. It's a mean over three axes at right angles, and has no lab check."], "members": [{"member": "CaZnSi (P6_3/mmc)", "note": "In HSE06 its Fermi surface is small, so a slight shift of its bands or slight doping could change these values greatly.", "r²SCAN": 1.7, "PBEsol": 1.4, "LAK": 2.2, "HSE06": 2.7}, {"member": "CaZnGe (P6_3/mmc)", "note": "In LAK and HSE06 its Fermi surface is small, so a slight shift of its bands or slight doping could change these values greatly.", "r²SCAN": 2.5, "PBEsol": 2.6, "LAK": 2.7, "HSE06": 3.9, "r²SCAN with spin–orbit coupling": 2.5}, {"member": "CaZnSn (P6_3/mmc)", "note": "In HSE06 its Fermi surface is small, so a slight shift of its bands or slight doping could change these values greatly.", "r²SCAN": 3.9, "PBEsol": 3.4, "LAK": 4.0, "HSE06": 3.7, "r²SCAN with spin–orbit coupling": 3.7}, {"member": "CaZnPb (P6_3/mmc)", "r²SCAN": 3.1, "PBEsol": 4.1, "LAK": 2.9, "HSE06": 3.0, "r²SCAN with spin–orbit coupling": 3.1}], "agreement": {"margin": 0.01, "all methods": {"on_each_member's_sign": {"agree": 4, "disagree": 0}, "on_each_pair's_order": {"agree": 3, "disagree": 3}}, "PBEsol against r²SCAN": {"on_each_member's_sign": {"agree": 4, "disagree": 0}, "on_each_pair's_order": {"agree": 5, "disagree": 1}, "mean_difference": 0.075, "mean_absolute_difference_as_percent_of_the_mean_size": 17.0, "mean_absolute_difference_in_changes_between_members_as_percent_of_their_mean_size": 68.1}, "LAK against r²SCAN": {"on_each_member's_sign": {"agree": 4, "disagree": 0}, "on_each_pair's_order": {"agree": 6, "disagree": 0}, "mean_difference": 0.15, "mean_absolute_difference_as_percent_of_the_mean_size": 8.9, "mean_absolute_difference_in_changes_between_members_as_percent_of_their_mean_size": 30.6}, "HSE06 against r²SCAN": {"on_each_member's_sign": {"agree": 4, "disagree": 0}, "on_each_pair's_order": {"agree": 4, "disagree": 2}, "mean_difference": 0.525, "mean_absolute_difference_as_percent_of_the_mean_size": 24.1, "mean_absolute_difference_in_changes_between_members_as_percent_of_their_mean_size": 81.9}, "r²SCAN with spin–orbit coupling against r²SCAN": {"on_each_member's_sign": {"agree": 3, "disagree": 0}, "on_each_pair's_order": {"agree": 3, "disagree": 0}, "mean_difference": -0.0667, "mean_absolute_difference_as_percent_of_the_mean_size": 2.1, "mean_absolute_difference_in_changes_between_members_as_percent_of_their_mean_size": 14.3}}}]}